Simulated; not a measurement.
{"formula": "La2Au3In5", "space_group": "Cmc2_1", "property": "Mössbauer parameters", "of": {"nucleus": "197Au"}, "method": {"name": "r²SCAN", "program": "dft", "known_error": "Those of linear gold(I) were 11 to 38% too small, and those of square-planar gold(III) up to 1.9 mm/s off, most of all where the measured one is near zero."}, "notes": ["Spin–orbit coupling is left out, which can move the gradients at and beside Au and In. In our tests it moved some heavy elements' by next to nothing, and Bi's in Bi₂Se₃ by over half.", "Where the asymmetry is near 1, the signs and Vzz's axis say little.", "The line was fitted to shifts from −1.47 to +2.45 mm/s, so one outside that range may be further off."], "caution": "Some of these results are doubtful; see the notes after them.", "values": {"sites": {"Au1": {"isomer_shift_mm_per_s": null, "quadrupole_splitting_mm_per_s": 1.4, "Vzz_1e21_V_per_m2": 12.5, "asymmetry": 0.57, "Vzz_axis": "along c (towards a neighbouring In)"}, "Au2": {"isomer_shift_mm_per_s": null, "quadrupole_splitting_mm_per_s": 0.37, "Vzz_1e21_V_per_m2": 3.44, "asymmetry": 0.22, "Vzz_axis": "at 76° to its shortest bond (to In)"}, "Au3": {"isomer_shift_mm_per_s": null, "quadrupole_splitting_mm_per_s": 0.73, "Vzz_1e21_V_per_m2": 6.17, "asymmetry": 0.85, "Vzz_axis": "at 89° to its shortest bond (to In)"}}}, "structure": {"cell": {"a": 4.711, "b": 27.081, "c": 7.528}, "sites": [["La", "4a", 0, 0.0191, 0], ["La", "4a", 0, 0.3263, 0.0329], ["Au", "4a", 0, 0.1075, 0.7368], ["Au", "4a", 0, 0.2752, 0.5368], ["Au", "4a", 0, 0.4515, 0.7878], ["In", "4a", 0, 0.1013, 0.3494], ["In", "4a", 0, 0.2066, 0.8315], ["In", "4a", 0, 0.2083, 0.2408], ["In", "4a", 0, 0.3787, 0.507], ["In", "4a", 0, 0.448, 0.1746]], "relaxed_in": "r²SCAN", "starting_structure": "a calculated one from the Alexandria database"}, "ground_state": {"method": "r²SCAN", "program": "dft", "energy_above_hull_meV_per_atom": 0, "magnetic_order": "none"}, "notes_on_the_results": {"notes": ["The parameters are for atoms at rest. Velocities are for the γ ray of 77.3 keV. The splitting has the sign of eQVzz, for the ground level's tabulated quadrupole moment Q of +547 mb (Stone, IAEA, INDC(NDS)-0833, 2021). A site's number counts its element's sites in the structure's order.", "At Au1 the isomer shift comes out as +4.02 mm/s.", "At Au2 the isomer shift comes out as +2.83 mm/s.", "At Au2, a coarser mesh of k-points changes the quadrupole splitting by 0.04 mm/s.", "At Au3 the isomer shift comes out as +3.61 mm/s.", "By Löwdin's projections in the DFT code, Au1's d orbitals hold 9.57 electrons, and dxy + dx²−y² − (dxz + dyz)/2 − dz² is −0.01, with z along the axis of Vzz; Au2's d orbitals hold 9.59 electrons, and dxy + dx²−y² − (dxz + dyz)/2 − dz² is −0.02, with z along the axis of Vzz; Au3's d orbitals hold 9.56 electrons, and dxy + dx²−y² − (dxz + dyz)/2 − dz² is 0.00, with z along the axis of Vzz. These counts move charge from anions to cations, so they compare only between sites with like neighbours, and to about 0.03 electron. A positive imbalance makes Vzz more positive, but uneven p orbitals, which aren't counted, often outweigh it.", "The isomer shift is against a source in Pt, from the density at the nucleus by a straight line that is fitted to the measured shifts of 12 sites. It misses those by nearly a fifth of their range, so the shift isn't given as a value."]}, "run_times": {"this_property": ["r²SCAN single point with electric field gradients (20 atoms, 450 k-points): 3.4 min on 16 vCPUs (Intel Xeon).", "r²SCAN single point with electric field gradients on a coarser k-mesh as a check (20 atoms, 288 k-points): 4.5 min on 4 vCPUs (Intel Xeon).", "r²SCAN single point (20 atoms, 288 k-points): 61 s on 16 vCPUs (AMD EPYC).", "Together these used 88 vCPU-minutes."]}}